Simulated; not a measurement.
{"formula": "Li23Sr6", "space_group": "Fm-3m", "property": "surface energy and work function", "of": {"face": "(1 1 1)", "terminations": ["Li, with 3 Li at 1.17 Å beneath it as cut", "3 Li, with 3 Sr at 0.25 Å beneath it as cut"]}, "method": {"name": "r²SCAN on a slab", "program": "dft", "known_error": "In our r²SCAN tests, work functions were 0.2 eV too low on average and up to 0.7 (37 faces of 16 crystals), and five elements' mean surface energies within 21% of measurement; compounds' are untested."}, "notes": ["The surface stress is rough: in our test on one face of a metal, it went from 0.8 to 1.9 N/m with the mesh and the thickness.", "The cut breaks 15.5 Li–Sr (3.64 to 3.79 Å), 13.5 Li–Li (3.06 to 3.27 Å) and 6.2 Sr–Sr (4.35 Å) bonds per nm², for the two new faces together.", "The slab's two sides differ, so its energy and stress are their means, and any pair of numbers is in the order of the terminations.", "The slab is bare and stoichiometric. A learned potential (PET-OMat) chose its cut and starting positions, from which r²SCAN relaxed it, with its middle held. A reconstruction may have been missed, and no other thickness was tried."], "values": {"mean_surface_energy_J_per_m2": 0.47, "work_function_eV": [2.82, 2.76], "mean_tensile_surface_stress_averaged_over_directions_N_per_m": 0.3, "outer_atoms_move_out_from_slab_middle_A": [{"Li": -0.32}, {"Li": -0.01}]}, "structure": {"cell": {"a": 14.932}, "sites": [["Li", "4a", 0, 0, 0], ["Li", "24d", 0, 0.25, 0.25], ["Li", "32f", 0.1213, 0.1213, 0.1213], ["Li", "32f", 0.3226, 0.3226, 0.3226], ["Sr", "24e", 0.2941, 0, 0]], "relaxed_in": "r²SCAN", "starting_structure": "a measured one from the Crystallography Open Database", "slab": {"atoms": 58, "thickness_A": 17.2, "surface_cell": {"a": 10.56, "b": 10.56, "gamma": 120.0}}}, "ground_state": {"method": "r²SCAN", "program": "dft", "energy_above_hull_meV_per_atom": 0, "magnetic_order": "none"}, "notes_on_the_results": {"notes": ["Another cut of this face gives 0.45 J/m², as the mean of its two sides."]}, "run_times": {"this_property": ["The learned potential PET-OMat, first guess at the structure, which DFT may not use (29 atoms): 8 s on 4 vCPUs (Intel Xeon).", "The learned potential PET-OMat, screening and relaxations of candidate slabs, 4 runs: from 53 s (at most 112 atoms, 1 face) to 3.8 min (at most 200 atoms, 4 faces) on 16 vCPUs (AMD EPYC), summing to 8.2 min.", "r²SCAN relaxation in a fixed cell, 7 runs (58 atoms, cell with vacuum): from 27 s to 64 s (both of those: 16 k-points, 4 steps) on 16 vCPUs, summing to 5.2 min.", "r²SCAN single point, 10 runs: from 25 s (58 atoms, 36 k-points, cell with vacuum) to 84 s (29 atoms, 312 k-points) on 16 vCPUs, summing to 8.1 min.", "Together these used 5.7 vCPU-hours.", "These runs were for 7 cuts of its faces together."]}}